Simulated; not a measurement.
{"formula": "C16H10HgN4O2", "space_group": "P-1", "property": "relaxed structure and formation energy", "method": {"name": "r²SCAN+rVV10", "program": "dft", "known_error": "On molecular and organic crystals with hydrogen in our tests, none with a Hubbard U, it put 14 formation energies 0.1 eV per atom below their measured enthalpies, and made volumes 5% too small, on average. Its competing phases and elements may have used any of our builds. Put on one zero, their energies agreed within 0.13 meV per atom in nine of ten, but about one magnetic run in fifty ended in another state."}, "notes": ["A learned potential took the relaxation's first steps, and DFT finished it. No distortion of lower symmetry was looked for, except any that an order of spins or orbitals brings, so the crystal may be unstable against one.", "The values with spin–orbit coupling rest on a further run, with no atom moved. All the others leave it out.", "The hull is built from a list of measured and predicted phases of these elements, in the same method. Most of those were relaxed by a learned potential and then loosely by DFT, which in a few left the potential's cell as it was.", "The formation energy leaves out zero-point energy, which matters with so much hydrogen.", "The cohesive energy is relative to free atoms, and not to free molecules.", "An organic compound can lie far above the hull and still keep, since its bonds change only over high barriers.", "The groups are judged by their atoms' distances, and leave out bonds to metals.", "A label such as C1 counts that element's sites, in the structure's order.", "Our list of phases has no other structure of this formula, so none was compared.", "In a crystal of molecules, the gap in r²SCAN+rVV10 was typically 35 to 45% narrower than by G₀W₀ in our tests."], "structure": {"cell": {"a": 4.552, "b": 7.268, "c": 10.753, "alpha": 107.92, "beta": 95.6, "gamma": 96.86}, "sites": [["Hg", "1a", 0, 0, 0], ["C", "2i", 0.0093, 0.2171, 0.7973], ["C", "2i", 0.0183, 0.6206, 0.3691], ["C", "2i", 0.0884, 0.236, 0.6772], ["C", "2i", 0.1774, 0.6608, 0.1333], ["C", "2i", 0.1963, 0.4981, 0.2987], ["C", "2i", 0.2763, 0.5191, 0.1805], ["C", "2i", 0.3187, 0.97, 0.7801], ["C", "2i", 0.3756, 0.993, 0.6541], ["O", "2i", 0.4365, 0.8569, 0.8291], ["N", "2i", 0.1212, 0.0792, 0.8428], ["N", "2i", 0.2662, 0.1168, 0.6056], ["H", "2i", 0.0475, 0.3895, 0.5388], ["H", "2i", 0.2387, 0.6775, 0.0417], ["H", "2i", 0.2792, 0.386, 0.3331], ["H", "2i", 0.421, 0.424, 0.1277], ["H", "2i", 0.481, 0.1, 0.4026]], "relaxed_in": "r²SCAN+rVV10", "before_relaxation": {"source": "a measured one from the Crystallography Open Database", "space_group": "P-1", "cell": {"a": 4.555, "b": 7.537, "c": 10.635, "alpha": 106.9, "beta": 96.96, "gamma": 94.24}, "sites": [["Hg", "1a", 0, 0, 0], ["C", "2i", 0.001, 0.2173, 0.7967], ["C", "2i", 0.0377, 0.6244, 0.372], ["C", "2i", 0.0757, 0.2364, 0.6769], ["C", "2i", 0.1832, 0.6629, 0.1331], ["C", "2i", 0.2173, 0.5046, 0.3013], ["C", "2i", 0.2909, 0.5233, 0.1818], ["C", "2i", 0.3159, 0.9738, 0.7811], ["C", "2i", 0.3739, 0.999, 0.6549], ["O", "2i", 0.4377, 0.8597, 0.8308], ["N", "2i", 0.1177, 0.0801, 0.844], ["N", "2i", 0.2592, 0.1201, 0.6042], ["H", "2i", 0.0091, 0.3876, 0.546], ["H", "2i", 0.2352, 0.6763, 0.0522], ["H", "2i", 0.2908, 0.4093, 0.3342], ["H", "2i", 0.4146, 0.441, 0.1336], ["H", "2i", 0.4962, 0.0783, 0.3932]]}}, "values": {"formation_energy_eV_per_atom": -0.056, "energy_above_hull_meV_per_atom": 249, "cohesive_energy_eV_per_atom": 5.28, "band_gap_eV": 2.02, "gap_is_direct": true, "least_direct_gap_eV": 2.02, "density_g_per_cm3": 2.45, "volume_Å3_per_atom": 10.08, "magnetic_order": "none", "formation_energy_with_spin_orbit_eV_per_atom": -0.057, "band_gap_with_spin_orbit_eV": 2.01, "least_direct_gap_with_spin_orbit_eV": 2.01, "covalent_groups_of_non_metals_per_formula_unit": {"C8H5N2O": 2}, "dimensions_of_bonding": 0, "is_polar": false, "nearest_neighbours_Å": {"C–H": 1.08, "C–O": 1.25, "C–N": 1.29, "Hg–N": 2.05}, "neighbours": {"Hg": "2 N at 2.05 Å (180° apart)", "C1 and C3": "1 N at 1.37 Å and 2 C at 1.40 to 1.42 Å", "C2, C4, C5 and C6": "1 H at 1.08 to 1.09 Å and 2 C at 1.38 to 1.40 Å (C–C–C 120 to 121°)", "C7": "1 O at 1.25 Å, 1 N at 1.36 Å and 1 C at 1.46 Å", "C8": "1 H at 1.09 Å, 1 N at 1.29 Å and 1 C at 1.46 Å (N–C–C 124°)", "O": "1 C at 1.25 Å", "N1": "2 C at 1.36 and 1.37 Å (122° apart) and 1 Hg at 2.05 Å", "N2": "2 C at 1.29 and 1.37 Å (118° apart)", "H1, H2, H3, H4 and H5": "1 C at 1.08 to 1.09 Å"}, "lowest_mixture_of_other_formulas": [{"formula": "C", "share_of_atoms": 0.439}, {"formula": "NH4CH2O2N", "space_group": "Ibam", "share_of_atoms": 0.333, "formation_energy_eV_per_atom": -0.731, "structure_is_from": "the Materials Project"}, {"formula": "NH3", "space_group": "P2_13", "share_of_atoms": 0.121, "formation_energy_eV_per_atom": -0.365, "structure_is_from": "the Materials Project"}, {"formula": "C3H6N6", "space_group": "P2_1/c", "share_of_atoms": 0.076, "formation_energy_eV_per_atom": -0.23}, {"formula": "Hg", "share_of_atoms": 0.03}], "energy_above_that_mixture_meV_per_atom": 249}, "measured": ["Measured at 85 K: a = 4.555 Å, b = 7.537 Å, c = 10.635 Å, α = 106.90°, β = 96.96° and γ = 94.24° (King and McNeil, Chemical Communications, 2010; COD 7105588). The relaxed volume is 3.4% smaller. In the measured cell, the relaxed fractional coordinates put every atom but H within 0.11 Å of its measured place, and every H within 0.20 Å. A measured place of H is often rough, above all where it was found with X-rays, which hardly see H and put it too near the atom that it is bonded to.", "Measured: volume 10.44 Å³/atom (85 K, diffraction)."], "notes_on_the_results": {"notes": ["The strongest bonds, judged by their lengths, form separate HgC₁₆O₂N₄H₁₀ groups, and the shortest contact between those is H–H at 2.09 Å. Between atoms other than H it is Hg–O at 2.88 Å.", "The formation energy is relative to solid Hg, graphite, O₂ molecules, N₂ molecules and H₂ molecules.", "No moments survive from a start with parallel spins.", "The band gap is direct, at the zone-boundary point k = (0.5, −0.5, 0.5). Here k is in the reciprocal axes of the conventional cell."]}, "run_times": {"relaxation_and_ground_state": ["The learned potential PET-MAD, first guess at the structure, which DFT may not use (33 atoms): 15 s on 4 vCPUs (Intel Xeon).", "r²SCAN+rVV10 single point, 2 runs (33 atoms): 6 s (24 k-points) and 11 s (30 k-points, spin-polarised) on 16 vCPUs (AMD EPYC).", "r²SCAN+rVV10 relaxation, 3 runs (33 atoms): from 10 s (30 k-points, 2 steps) to 36 s (30 k-points, 15 steps) on 16 vCPUs (AMD EPYC), summing to 66 s.", "r²SCAN+rVV10 single point with band energies, 2 runs (33 atoms, 30 k-points): 7 s (bands at 14 k-points) and 10 s (bands at 112 k-points) on 16 vCPUs (AMD EPYC).", "r²SCAN+rVV10+SOC single point with band energies (33 atoms, 24 k-points, bands at 13 k-points): 13 s on 16 vCPUs (AMD EPYC).", "Together these used 31 vCPU-minutes."]}}